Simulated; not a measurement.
{"reaction": "[Mg(acac)2]2 → 2 Mg(acac)2", "what": "Splitting the dimer of bis(acetylacetonato)magnesium, in the gas", "ligands": {"acac": "acetylacetonato"}, "about": "Each species is calculated as one uncharged molecule in vacuum, in its lowest form found, whatever its form in a real solid, liquid or vapour. Molecules are chosen to fill series, and some have never been made.", "series": ["Splitting the dimer of M(acac)2, in the gas", "Splitting the dimer of MgZ2, in the gas"], "method": {"program": "The DFT code, in Gaussian basis sets, with all electrons and scalar relativity (X2C).", "structures": "Shapes, conformers and spins were searched with the learned potential OrbMol-v2. The lowest few of each spin were then relaxed in PBE0-D3(BJ), which also gave the harmonic vibrations. That used x2c-TZVPPall on C and H, and the energies' basis on other atoms.", "energies": "Single points on those structures, each with a search for lower electronic states, in x2c-TZVPPall (quadruple zeta from K on) with added diffuse functions, and with no counterpoise correction. Open shells are unrestricted, and so is a singlet where that lowers it. Each species has the spin that is lowest in ωB97M-V, which is the main method. ωB97M(2) is a double hybrid.", "thermal_terms": "An ideal gas at 1 bar, of rigid rotors with PBE0-D3(BJ)'s unscaled harmonic vibrations. The entropy of modes under about 100 cm⁻¹ is damped by Grimme's formula. Only one conformer counts, so entropies and free energies of floppy molecules are rough. All the methods share these terms, and the spin–orbit shift.", "charges_and_bond_orders": "Intrinsic charges and spin populations come from the DFT code's own form of intrinsic atomic orbitals, and bond orders are Wiberg–Mayer indices in similar orbitals.", "spin_orbit_coupling": "Only degenerate radicals' first-order lowering is counted, from their PBE0 orbitals, or for a free atom from the DFT code's built-in PBE atom."}, "check_against_measurements": "This reaction counts as unchecked, as the check had too few cases like it. On 20 measured enthalpies of splitting dimers (halides of Li, Na, K, Al, Ga, In, Sn and Fe, and Al2Me6), ωB97M-V is off by a mean of 5 kJ/mol (3.1%), and passes the marks that were set beforehand.", "check_of_the_search": "Of 139 random reactions that were searched again, with 2.5 times the effort and other random starts, 0 of 263 species and 2 of 32 saddles came out over 4 kJ/mol lower. The largest fall in a barrier was 41 kJ/mol (13%). The reaction enthalpies moved by a mean of 0.1 kJ/mol (0.04%). That leaves out 1 whose repeat hadn't ended.", "products_less_reactants": {"enthalpy_at_298_K_kJ_per_mol": {"ωB97M-V": 127.5, "PBE0-D3(BJ)": 120.0, "r²SCAN-D4": 127.2, "ωB97M(2)": 125.9}, "agreement": "The 4 values agree on its sign. They span 8 kJ/mol, or 6% of ωB97M-V's.", "its_parts_kJ_per_mol": {"ωB97M-V electronic energy": 132.8, "spin–orbit shift": 0.0, "PBE0-D3(BJ) zero-point energy": -4.7, "heating to 298 K": -0.5}, "PBE0-D3(BJ)_entropy_at_298_K_J_per_mol_K": 195, "ωB97M-V_Gibbs_energy_at_1_bar_kJ_per_mol": {"298 K": 69, "500 K": 28, "700 K": -12}, "D3(BJ)_dispersion's_part_of_PBE0's_value_kJ_per_mol": 51.0}, "ceilings_on_the_rate": {"method": "A rough ceiling, as no path was searched: the equilibrium constant, times the rate at which the two products would rejoin if every collision of hard spheres 5 Å across did so, and at most kT/h. A barrier to rejoining, a change of spin or the need to line up makes the real rate lower, perhaps by powers of ten. It's the forward rate alone, in the high-pressure limit, so a small molecule at a reactor's pressure can be far slower, and a surface far faster. The rates aren't checked against measurements, and an error of 10 kJ/mol changes one 8-fold at 300 °C. The methods share their entropies, whose error can be tenfold too, and isn't in the spread.", "200 °C": {"log10_of_the_rate_per_s": {"ωB97M-V": 5.5, "PBE0-D3(BJ)": 6.4, "r²SCAN-D4": 5.6, "ωB97M(2)": 5.7}, "spread_across_methods_in_powers_of_ten": 0.8, "in_ωB97M-V": {"set_by": "the products' parting", "ΔH_kJ_per_mol": 125, "log10_of_the_prefactor_of_exp(−ΔH/RT)_per_s": 19.3}}, "300 °C": {"log10_of_the_rate_per_s": {"ωB97M-V": 8.0, "PBE0-D3(BJ)": 8.7, "r²SCAN-D4": 8.0, "ωB97M(2)": 8.1}, "spread_across_methods_in_powers_of_ten": 0.7, "in_ωB97M-V": {"set_by": "the products' parting", "ΔH_kJ_per_mol": 123, "log10_of_the_prefactor_of_exp(−ΔH/RT)_per_s": 19.2}}, "400 °C": {"log10_of_the_rate_per_s": {"ωB97M-V": 9.7, "PBE0-D3(BJ)": 10.3, "r²SCAN-D4": 9.7, "ωB97M(2)": 9.8}, "spread_across_methods_in_powers_of_ten": 0.6, "in_ωB97M-V": {"set_by": "the products' parting", "ΔH_kJ_per_mol": 121, "log10_of_the_prefactor_of_exp(−ΔH/RT)_per_s": 19.1}}}, "species": [{"species": "[Mg(acac)2]2", "name": "bis(acetylacetonato)magnesium dimer", "formula": "C20H28Mg2O8", "spin": "singlet", "starts_relaxed": {"by the learned potential": 88, "by DFT, until clearly higher": 3}, "in_PBE0-D3(BJ)": {"bonds_to_the_centre": [{"ligand": "acac", "count": 1, "binds": "bridging", "distances_Å": {"Mg–O": [1.967, 2.035, 2.179]}, "sum_of_those_bonds'_orders": 0.35, "ligand's_intrinsic_charge_e": -0.82}, {"ligand": "acac", "count": 1, "binds": "bridging", "distances_Å": {"Mg–O": [2.02, 2.022, 2.158]}, "sum_of_those_bonds'_orders": 0.35, "ligand's_intrinsic_charge_e": -0.81}, {"ligand": "acac", "count": 1, "binds": "bridging", "distances_Å": {"Mg–O": [1.957, 2.036, 2.113]}, "sum_of_those_bonds'_orders": 0.36, "ligand's_intrinsic_charge_e": -0.81}, {"ligand": "acac", "count": 1, "binds": "by 2 of its 2 possible donor atoms", "distances_Å": {"Mg–O": [1.991, 2.0]}, "sum_of_those_bonds'_orders": 0.29, "ligand's_intrinsic_charge_e": -0.84}], "angles_degrees": {"O–Mg–O": [74, 76, 84, 90, 93, 96, 98, 101, 158, 169, 172]}, "distance_between_the_centres_Å": 2.874, "bond_order_between_the_centres": 0.0, "centre's_charge_e": {"intrinsic": 1.63, "Bader": 1.78}, "dipole_moment_D": 1.02, "highest_filled_level_eV": -6.07, "orbital_gap_eV": 4.82, "zero_point_energy_kJ_per_mol": 1193.5, "entropy_at_298_K_J_per_mol_K": 900, "strongest_harmonic_infrared_bands_[cm⁻¹,km/mol]": [[1455, 520], [1538, 602], [1585, 1821], [1655, 845], [1671, 1118]], "atoms_Å": "Mg 0.000 0.000 0.000; C -1.762 -2.575 -1.798; C -1.147 -1.447 -2.561; O -0.971 -0.363 -1.916; C -0.786 -1.620 -3.895; C -0.116 -0.664 -4.678; C 0.269 -1.028 -6.082; O 0.208 0.493 -4.299; H -2.669 -2.223 -1.304; H -1.070 -2.870 -1.005; H -1.984 -3.433 -2.429; H -1.001 -2.576 -4.350; H -0.066 -2.022 -6.369; H -0.146 -0.287 -6.769; H 1.357 -0.973 -6.174; C 2.612 -3.445 -0.132; C 2.110 -2.071 -0.477; O 0.976 -1.768 -0.051; C 2.932 -1.239 -1.273; C 2.571 0.008 -1.749; C 3.468 0.731 -2.705; O 1.485 0.612 -1.442; H 1.931 -4.185 -0.558; H 3.620 -3.634 -0.497; H 2.583 -3.570 0.951; H 3.889 -1.633 -1.583; H 3.696 1.722 -2.307; H 2.935 0.874 -3.649; H 4.395 0.194 -2.897; Mg -0.047 1.339 -2.542; C -1.423 3.100 1.189; C -1.047 3.017 -0.254; O -0.677 1.881 -0.684; C -1.101 4.155 -1.059; C -0.723 4.191 -2.411; C -0.810 5.494 -3.150; O -0.305 3.205 -3.077; H -1.846 4.066 1.453; H -0.530 2.916 1.790; H -2.128 2.302 1.425; H -1.442 5.074 -0.606; H -1.176 6.309 -2.529; H 0.179 5.747 -3.538; H -1.467 5.368 -4.012; C -2.830 -1.234 2.967; C -1.597 -0.608 2.376; O -1.548 -0.565 1.118; C -0.608 -0.122 3.244; C 0.581 0.496 2.831; C 1.542 0.984 3.879; O 0.919 0.695 1.635; H -2.897 -2.270 2.627; H -2.838 -1.211 4.055; H -3.711 -0.715 2.584; H -0.778 -0.227 4.306; H 1.704 2.056 3.744; H 1.195 0.795 4.893; H 2.507 0.496 3.728"}}, {"species": "Mg(acac)2", "name": "bis(acetylacetonato)magnesium", "formula": "C10H14MgO4", "spin": "singlet", "starts_relaxed": {"by the learned potential": 32, "by DFT, until clearly higher": 1}, "in_PBE0-D3(BJ)": {"bonds_to_the_centre": [{"ligand": "acac", "count": 2, "binds": "by 2 of its 2 possible donor atoms", "distances_Å": {"Mg–O": [1.942, 1.942]}, "sum_of_those_bonds'_orders": 0.32, "ligand's_intrinsic_charge_e": -0.83}], "angles_degrees": {"O–Mg–O": [93, 118]}, "centre's_charge_e": {"intrinsic": 1.66, "Bader": 1.77}, "dipole_moment_D": 0.0, "highest_filled_level_eV": -6.64, "orbital_gap_eV": 5.39, "zero_point_energy_kJ_per_mol": 594.4, "entropy_at_298_K_J_per_mol_K": 547, "strongest_harmonic_infrared_bands_[cm⁻¹,km/mol]": [[547, 156], [1452, 447], [1520, 630], [1573, 917], [1651, 1184]], "atoms_Å": "Mg 0.000 0.000 0.000; C -1.917 2.433 2.884; C -1.479 1.197 2.156; O -0.734 1.383 1.150; C -1.909 -0.053 2.619; C -1.576 -1.283 2.035; C -2.111 -2.546 2.641; O -0.843 -1.427 1.013; H -2.450 3.083 2.188; H -1.032 2.980 3.217; H -2.553 2.216 3.739; H -2.544 -0.071 3.492; H -1.272 -3.189 2.917; H -2.732 -2.364 3.515; H -2.689 -3.083 1.887; C 4.027 -0.095 -1.298; C 2.530 -0.033 -1.365; O 1.925 -0.063 -0.254; C 1.909 0.052 -2.618; C 0.524 0.116 -2.825; C 0.000 0.206 -4.227; O -0.348 0.107 -1.908; H 4.389 0.743 -0.698; H 4.321 -1.009 -0.778; H 4.495 -0.068 -2.280; H 2.545 0.069 -3.491; H -0.595 1.116 -4.325; H 0.792 0.207 -4.973; H -0.672 -0.635 -4.408"}}], "notes_on_the_results": {"remarks": ["The dimer is bridged by 3 acac."]}, "run_times": ["search over shapes, conformers and spins, with the learned potential OrbMol-v2, 2 runs (29 to 58 atoms): 159 to 941 s each on 4 vCPUs (AMD EPYC, Intel Xeon).", "PBE0-D3(BJ) relaxations and vibrations, in the DFT code (58 atoms): 1,220 s on 32 vCPUs (AMD EPYC).", "single points in four functionals, with PBE0's charges and bond orders, in the DFT code (58 atoms): 643 s on 32 vCPUs (AMD EPYC).", "PBE0-D3(BJ) relaxations and vibrations, in the DFT code (29 atoms): 224 s on 16 vCPUs (AMD EPYC).", "single points in four functionals, with PBE0's charges and bond orders, in the DFT code (29 atoms): 150 s on 16 vCPUs (AMD EPYC)."]}